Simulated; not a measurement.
{"material": "amorphous Si₆₂Al₃₈ oxynitride with 27% N", "family": "silicate glasses and oxynitrides", "design": {"base": "Si", "second": "Al", "second_percent": 38, "third": null, "third_percent": 0, "fourth": null, "fourth_percent": 0, "nitrogen": 27}, "nominal_atomic_percent": {"Al": 14.65, "N": 16.59, "O": 44.87, "Si": 23.89}, "method": "One cell of this glass, which learned potentials quenched from the melt and DFT then relaxed. One cell's values scatter about the glass's. Springs kept the hot anions from pairing. So fast a quench leaves more disorder than a real glass has, and the composition may really crystallise or unmix. VASP then calculated the cells in r²SCAN+rVV10 at one k-point, without spin. A cell counts as relaxed if no force is over 0.15 eV/Å. A learned potential proposes how the ions follow a strain or a field, and directions in which it slides are pinned. That can leave one cell's modulus a fifth too high. The moduli are Voigt's averages, an upper bound. Neighbours are counted within 1.32 times the cation's usual distance to its three nearest anions, and their means are over the cations. The mean bond length averages each kind of bond's median. The formation energy is from the elements' crystals and molecules, whose runs had their own cutoff and k-meshes, with no correction. The electrons' responses are plain r²SCAN's. The spectrum is of independent electrons on a finer mesh, with the empty bands raised by HSE06's shift. Tauc's line is fitted where α is 30,000 to 200,000 per cm, and no gap is given where it ends well below the cells' lowest transitions. The index is at 633 nm, from ε∞ in a finite field, with that spectrum's dispersion.", "check_against_measurements": {"summary": "Against measurements on dense films and bulk glasses of oxides and oxynitrides, this method's mean error, and its root-mean-square error in a change, were: density 1% low and 5% (45 cases); Young's modulus 18% low and 21% (29 cases); index 1% high and 3% (34 cases); dielectric constant κ 3% low and 37% (76 cases); Tauc gap 13% low and 23% (31 cases, and 1 with no value). Over amorphous materials of all sorts, they were 1% high and 2% for 50 bond lengths, and 1% high and 13% for 53 coordination numbers. No formation energy or thermal conductivity was compared.", "properties": {"density": {"bar": "met", "least_change_taken_as_resolved": "12%"}, "Young's modulus": {"bar": "missed, with an error in a change of 21% (23% among films), against a bar of 11% and 64% for predicting no change", "least_change_taken_as_resolved": "26%"}, "refractive index": {"bar": "missed, with an error in a change of 4.1% among films, against a bar of 3.5% and 19% for predicting no change", "least_change_taken_as_resolved": "7%"}, "dielectric constant κ": {"bar": "missed, with an error in a change of 37% (45% among films), against a bar of 15% and 90% for predicting no change", "least_change_taken_as_resolved": "45%"}, "Tauc gap": {"bar": "missed, with an error in a change of 23%, against a bar of 9% and 39% for predicting no change", "least_change_taken_as_resolved": "26%"}, "mean bond length": {"bar": "missed, with an error in a change of 2.7% among films, against a bar of 2% and 22% for predicting no change", "least_change_taken_as_resolved": "4%"}, "mean coordination number": {"bar": "missed, with an error in a change of 13% (15% among films), against a bar of 10% and 69% for predicting no change", "least_change_taken_as_resolved": "17%"}}}, "atoms_in_the_cell": {"Al": 14, "N": 16, "O": 45, "Si": 24}, "density_g_per_cm3": 2.915, "youngs_modulus_gpa": 151.189, "mean_coordination": 4.158, "mean_bond_length_angstrom": 1.736, "formation_energy_ev_per_atom": -2.455, "bulk_modulus_gpa": 100.359, "shear_modulus_gpa": 60.528, "failures": [], "structure_from_the_learned_potential": {"cubic_cell_side_angstrom": 10.456, "positions_angstrom": {"Al": [[2.469, 4.743, 3.292], [7.72, 4.682, 4.605], [6.247, 1.521, 4.434], [6.019, 4.857, 8.192], [5.601, 9.358, 9.988], [8.59, 8.722, 9.38], [9.417, 1.218, 3.368], [1.149, 7.162, 8.259], [8.799, 0.178, 5.776], [0.321, 0.635, 9.292], [10.014, 5.66, 2.786], [2.025, 6.037, 0.899], [3.806, 1.479, 6.05], [9.215, 3.129, 9.908]], "N": [[3.278, 4.941, 4.966], [2.416, 1.605, 1.707], [2.768, 6.563, 7.507], [7.576, 2.194, 9.726], [4.07, 8.672, 6.593], [6.283, 8.167, 5.061], [0.303, 6.529, 1.453], [5.479, 6.291, 7.153], [4.053, 8.935, 3.713], [5.943, 5.213, 4.596], [7.94, 6.497, 5.575], [9.222, 8.879, 5.118], [9.154, 3.974, 5.602], [9.109, 10.416, 9.249], [1.691, 8.21, 4.992], [8.439, 4.92, 2.962]], "O": [[3.982, 1.528, 7.786], [10.284, 7.195, 6.866], [7.91, 0.74, 4.319], [3.568, 4.074, 7.497], [2.698, 2.924, 9.737], [6.756, 3.797, 1.136], [0.848, 1.138, 7.699], [9.811, 7.464, 9.518], [1.11, 4.847, 6.453], [2.579, 6.559, 2.788], [6.338, 10.437, 8.94], [0.757, 4.336, 3.712], [2.017, 9.11, 2.249], [3.658, 6.039, 0.305], [2.418, 0.094, 5.916], [4.53, 9.707, 0.886], [2.242, 2.387, 5.654], [9.521, 3.08, 8.187], [8.862, 2.345, 2.154], [10.32, 6.356, 4.498], [7.016, 3.846, 7.167], [7.304, 8.607, 0.249], [10.302, 1.066, 5.21], [8.053, 7.679, 2.916], [9.271, 4.788, 10.437], [7.895, 0.893, 7.049], [0.319, 2.334, 10.432], [0.111, 0.309, 2.502], [6.869, 3.004, 3.662], [7.897, 8.086, 7.875], [1.516, 8.85, 7.762], [4.019, 3.551, 2.979], [1.959, 4.242, 1.432], [6.191, 5.727, 9.705], [4.831, 0.982, 2.999], [4.781, 7.874, 9.289], [5.243, 3.457, 9.186], [5.738, 7.135, 1.446], [1.197, 5.954, 9.624], [4.968, 2.65, 5.24], [6.427, 9.489, 2.548], [4.946, 2.091, 0.754], [1.278, 10.277, 0.043], [8.708, 5.496, 7.922], [5.237, 0.295, 5.402]], "Si": [[10.157, 6.118, 10.404], [8.62, 6.883, 7.139], [4.84, 9.819, 2.455], [5.109, 6.568, 0.035], [1.772, 2.806, 0.601], [2.735, 5.126, 6.564], [1.425, 0.053, 1.619], [7.783, 3.531, 2.366], [4.012, 2.102, 2.076], [7.898, 7.954, 4.555], [7.741, 0.805, 8.691], [0.079, 7.799, 5.3], [2.546, 8.124, 3.429], [6.968, 8.141, 1.8], [4.942, 9.148, 5.21], [6.202, 2.812, 10.437], [1.195, 1.284, 6.163], [0.132, 4.711, 5.191], [8.637, 3.973, 7.23], [2.396, 8.981, 6.421], [6.162, 6.509, 5.644], [3.78, 2.889, 8.568], [4.686, 4.124, 4.542], [4.271, 7.337, 7.667]]}}, "structure_relaxed_by_dft": {"cubic_cell_side_angstrom": 10.437, "positions_angstrom": {"Al": [[2.462, 4.737, 3.29], [7.703, 4.66, 4.598], [6.242, 1.529, 4.429], [6.003, 4.834, 8.171], [5.588, 9.346, 9.973], [8.581, 8.713, 9.359], [9.388, 1.203, 3.326], [1.124, 7.163, 8.264], [8.785, 0.193, 5.752], [0.339, 0.637, 9.241], [9.999, 5.649, 2.785], [2.029, 6.02, 0.904], [3.807, 1.475, 6.027], [9.193, 3.109, 9.914]], "N": [[3.266, 4.951, 4.966], [2.4, 1.595, 1.716], [2.75, 6.564, 7.506], [7.554, 2.186, 9.725], [4.064, 8.665, 6.598], [6.278, 8.162, 5.068], [0.31, 6.527, 1.46], [5.462, 6.274, 7.141], [4.047, 8.925, 3.718], [5.933, 5.212, 4.584], [7.927, 6.481, 5.577], [9.212, 8.872, 5.128], [9.135, 3.949, 5.596], [9.102, 10.406, 9.202], [1.691, 8.186, 4.988], [8.418, 4.93, 2.957]], "O": [[3.964, 1.514, 7.768], [10.263, 7.167, 6.862], [7.894, 0.736, 4.288], [3.557, 4.069, 7.489], [2.686, 2.908, 9.72], [6.722, 3.806, 1.143], [0.845, 1.152, 7.648], [9.814, 7.454, 9.486], [1.1, 4.827, 6.449], [2.58, 6.548, 2.784], [6.329, 10.411, 8.912], [0.752, 4.329, 3.701], [2.02, 9.09, 2.234], [3.661, 6.016, 0.315], [2.417, 0.095, 5.888], [4.517, 9.693, 0.887], [2.252, 2.388, 5.603], [9.497, 3.056, 8.192], [8.844, 2.351, 2.121], [10.296, 6.338, 4.497], [6.993, 3.822, 7.147], [7.306, 8.604, 0.25], [10.287, 1.072, 5.154], [8.055, 7.676, 2.923], [9.264, 4.77, 0.001], [7.869, 0.916, 7.017], [0.317, 2.313, 10.412], [0.08, 0.279, 2.448], [6.871, 3.01, 3.665], [7.876, 8.061, 7.875], [1.494, 8.851, 7.752], [3.999, 3.551, 2.98], [1.957, 4.229, 1.433], [6.187, 5.697, 9.686], [4.83, 0.988, 3.0], [4.785, 7.852, 9.283], [5.228, 3.44, 9.168], [5.744, 7.122, 1.448], [1.202, 5.932, 9.613], [4.961, 2.655, 5.234], [6.419, 9.482, 2.545], [4.926, 2.09, 0.76], [1.297, 10.254, 0.009], [8.686, 5.463, 7.918], [5.233, 0.307, 5.395]], "Si": [[10.146, 6.11, 10.397], [8.6, 6.854, 7.141], [4.829, 9.803, 2.458], [5.113, 6.544, 0.042], [1.763, 2.793, 0.605], [2.719, 5.128, 6.564], [1.417, 0.041, 1.593], [7.77, 3.544, 2.357], [3.996, 2.101, 2.084], [7.891, 7.948, 4.562], [7.725, 0.812, 8.662], [0.08, 7.781, 5.301], [2.545, 8.111, 3.424], [6.974, 8.136, 1.802], [4.938, 9.139, 5.216], [6.182, 2.81, 10.426], [1.198, 1.289, 6.111], [0.125, 4.692, 5.185], [8.617, 3.94, 7.219], [2.389, 8.965, 6.417], [6.152, 6.499, 5.637], [3.766, 2.877, 8.551], [4.673, 4.132, 4.544], [4.263, 7.325, 7.661]]}}, "run_times": ["melt and quench on the learned potential PET-MAD-S 1.6 (with VASP's single points, to correct its pressure), 6 runs (99 to 101 atoms): 5,071 to 5,469 s each on 4 vCPUs (AMD EPYC, Intel Xeon).", "r²SCAN+rVV10 relaxation in VASP, 6 runs (99 to 101 atoms): 290 to 566 s each on 16 vCPUs (AMD EPYC).", "r²SCAN response to a field in VASP, 4 runs (99 to 101 atoms): 970 to 1,544 s each on 16 vCPUs (AMD EPYC, Intel Xeon).", "r²SCAN+rVV10 force constants in VASP, 4 runs (99 to 101 atoms): 464 to 841 s each on 16 vCPUs (AMD EPYC).", "r²SCAN+rVV10 elastic constants in VASP, 6 runs (99 to 101 atoms): 558 to 1,442 s each on 16 vCPUs (AMD EPYC, Intel Xeon).", "HSE06 levels in VASP, 4 runs (99 to 101 atoms): 68 to 150 s each on 16 vCPUs (AMD EPYC, Intel Xeon).", "r²SCAN optical spectrum in VASP, 4 runs (99 to 101 atoms): 227 to 716 s each on 16 vCPUs (AMD EPYC, Intel Xeon)."]}